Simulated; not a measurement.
{"formula": "Ti2VO4", "space_group": "Fdd2", "property": "surface energy and band edges", "of": {"face": "(0 3 1)", "terminations": ["half a plane of Ti2VO4, with Ti2VO4 at 1.46 Å beneath it as cut", "half a plane of Ti2VO4, with Ti2VO4 at 1.46 Å beneath it as cut"]}, "method": {"name": "r²SCAN+U (U = 1.4 eV on Ti and 1 eV on V) on a slab", "program": "dft"}, "notes": ["Those differ slightly, which adds to the error of any difference between the runs, and can by itself fail a check.", "The cut leaves half of one plane on each side, and a face that ends in a whole plane can have very different values.", "The cut breaks 15.7 Ti–O (1.94 to 2.24 Å) and 7.9 V–O (2.07 to 2.12 Å) bonds per nm², for the two new faces together.", "The slab's two sides end in the same planes, but their atoms may lie differently, so its energy and stress are their means, and any pair of numbers has one for each.", "With a U, the d or f electrons at a face may have several states, and no other was sought.", "The slab is bare and stoichiometric. A learned potential (PET-OMat) chose its cut.", "The remaining notes are on the crystal's structure and ground state.", "In our tests on oxides, the gap in r²SCAN with a U missed measured ones by 0.5 eV on average, and was about as often too wide as too narrow.", "r²SCAN+U can choose the wrong magnetic order, or give one to a crystal that really has none."], "caution": "Some of these results are doubtful; see the notes after them.", "values": {"mean_surface_energy_J_per_m2": null, "ionisation_energy_eV": null, "electron_affinity_eV": null}, "structure": {"cell": {"a": 9.823, "b": 9.999, "c": 6.056}, "sites": [["Ti", "16b", 0.027, 0.2547, 0], ["V", "8a", 0, 0, 0.2346], ["O", "16b", 0.1025, 0.3315, 0.2665], ["O", "16b", 0.1226, 0.3312, 0.7272]], "relaxed_in": "r²SCAN+U (U = 1.4 eV on Ti and 1 eV on V)", "starting_structure": "a calculated one from the Alexandria database", "slab": {"atoms": 168, "thickness_A": 17.5, "surface_cell": {"a": 9.82, "b": 10.37, "gamma": 90.0}}}, "ground_state": {"method": "r²SCAN+U", "program": "dft", "energy_above_hull_meV_per_atom": 49, "magnetic_order": "ferrimagnetic"}, "notes_on_the_results": {"notes": ["As cut, the slab has an electric field inside, from a polar cut or from charge that passes between its sides, and it wasn't relaxed. Another termination of this face needn't have one. Such a field tilts a slab's levels, and makes its energy depend on its thickness. So its figures are unreliable, and none is given as a value.", "The remaining notes are on the crystal's structure and ground state.", "The lowest calculated mixture of competing phases rests on the fitted energy of V, with which that metal's compounds are usually off by 0.1 eV for each of its atoms, and seldom by over 0.3. Alloys and other metal-rich compounds of V are left out in r²SCAN+U, and one of them might lower the mixture."], "on_the_method": {"known_error": "None applies, since it gives no value."}}, "run_times": {"this_property": ["The learned potential PET-OMat, first guess at the structure, which DFT may not use (14 atoms): 12 s on 4 vCPUs (AMD EPYC).", "The learned potential PET-OMat, screening and relaxations of candidate slabs, 5 runs: from 8 s (at most 96 atoms) to 3.8 min (at most 96 atoms, 13 faces) on 16 vCPUs (Intel Xeon), summing to 8.6 min.", "r²SCAN+U relaxation in a fixed cell, 3 runs (spin-polarised): from 58 s (14 atoms, 200 k-points, 5 steps) to 3.8 min (42 atoms, 16 k-points, cell with vacuum, 6 steps) on 16 vCPUs, summing to 7.7 min.", "r²SCAN+U relaxation in a fixed cell (14 atoms, 175 k-points, spin-polarised, 5 steps): 2.7 min on 4 vCPUs (Intel Xeon 6975P-C).", "r²SCAN+U single point, 3 runs (spin-polarised): from 27 s (14 atoms, 175 k-points) to 4.2 min (42 atoms, 25 k-points, cell with vacuum) on 4 vCPUs (Intel Xeon), summing to 6.0 min.", "r²SCAN+U single point (42 atoms, 25 k-points, spin-polarised, cell with vacuum): 5 s on one H100 GPU.", "r²SCAN+U relaxation in a fixed cell, 4 runs (spin-polarised): from 69 s (14 atoms, 216 k-points, 5 steps) to 48 min (112 atoms, 9 k-points, cell with vacuum, 14 steps) on 16 vCPUs (Intel Xeon), summing to 64 min.", "r²SCAN+U relaxation in a fixed cell (168 atoms, 9 k-points, spin-polarised, cell with vacuum, 13 steps): 18 min on 32 vCPUs (AMD EPYC).", "r²SCAN+U single point, 12 runs (spin-polarised): from 27 s (42 atoms, 9 k-points, cell with vacuum) to 56 min (168 atoms, 9 k-points, cell with vacuum) on 16 vCPUs (Intel Xeon), summing to 2.7 h.", "r²SCAN+U single point (14 atoms, 216 k-points, spin-polarised): 62 s on 4 vCPUs (Intel Xeon).", "r²SCAN+U single point (168 atoms, 36 k-points, spin-polarised, cell with vacuum): 53 min on 32 vCPUs (Intel Xeon).", "r²SCAN+U single point with band energies, 3 runs (spin-polarised, cell with vacuum): from 6.9 min (70 atoms, 25 k-points, bands at 38 k-points) to 20 min (168 atoms, 9 k-points, bands at 14 k-points) on 16 vCPUs (Intel Xeon), summing to 34 min.", "r²SCAN+U single point with band energies, 2 runs (14 atoms, bands at 1 k-point, spin-polarised): 16 s (45 k-points) and 26 s (5×5×5 k-mesh) on 4 vCPUs (Intel Xeon).", "HSE06 single point with band energies (14 atoms, 45 k-points, bands at 5 k-points, spin-polarised): 65 s on 16 vCPUs (AMD EPYC).", "HSE06 single point, 2 runs (42 atoms, 9 k-points, spin-polarised, cell with vacuum): 48 to 65 min each on 16 vCPUs (Intel Xeon).", "r²SCAN+U single point, unfinished (168 atoms, 36 k-points, spin-polarised, cell with vacuum): 48 min on 32 vCPUs (Intel Xeon).", "r²SCAN+U single point, with its SCF unconverged (168 atoms, 9 k-points, spin-polarised, cell with vacuum): 1.8 h on 32 vCPUs (Intel Xeon).", "r²SCAN+U single point (168 atoms, 9 k-points, spin-polarised, cell with vacuum): 3.9 h on 32 vCPUs (AMD EPYC).", "Together these used 351 vCPU-hours and 5 s of an H100.", "These runs were for 5 cuts of its faces together."]}}